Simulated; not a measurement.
{"formula": "TiRh2Au", "space_group": "P4/mmm", "property": "optical response and colour of a metal", "method": {"name": "r²SCAN", "program": "dft", "known_error": "In our tests on 21 metals, its reflectance near 633 nm missed the measured one by 4 percentage points in the median, but by 19 to 28 in copper, TiN and AuAl₂, and in an earlier test by 38 in VN."}, "notes": ["The spectrum is that of independent particles, without local fields or spin–orbit coupling. The free electrons' damping isn't calculated, but taken as 0.1 eV. The transitions between bands are smeared by 0.1 eV, and their lifetimes, which would smooth peaks and dips, are left out.", "A reflectance is a flat surface's at normal incidence, and the colour is that of its mirror reflection in daylight. They and ε are means over polarisations. The film is free-standing and has that mean ε, and the sunlight is AM1.5G. The sphere is far smaller than the wavelength, and a value for a range is a mean over photon energy. The dip is the lowest clear local minimum from 390 to 750 nm, and its place is only rough.", "r²SCAN puts the filled d bands of Au too high, so any transitions from them begin too low, in a true metal by some tenths of an eV. These are the figures of the magnetic order that is given, and can change much with that order. The plasma energy and colour can be far off if the moments are false.", "The lowest plasmon is taken as the first energy at which ε₁ rises through zero with an ε₂ under 2, or under 5 if that zero is sharp."], "caution": "The crystal's structure or ground state is in some doubt; see the notes after the results.", "structure": {"cell": {"a": 3.969, "c": 3.75}, "sites": [["Ti", "1a", 0, 0, 0], ["Rh", "2e", 0, 0.5, 0.5], ["Au", "1c", 0.5, 0.5, 0]], "relaxed_in": "r²SCAN", "starting_structure": "a calculated one from the Alexandria database"}, "values": {"unscreened_plasma_energy_of_free_electrons_eV": 4.13, "least_unscreened_plasma_energy_over_polarisations_eV": 3.78, "polarisation_of_plasmon_and_onset": "across c", "lowest_plasmon_eV": null, "interband_onset_eV": null, "reflectance_percent": {"450 nm": 68, "550 nm": 66, "633 nm": 65, "650 nm": 65}, "permittivity_at_633_nm": {"ε1": 10, "ε2": 50}, "dip_in_reflectance": {"wavelength_nm": 420, "reflectance_percent": 66}, "interband_ε2": {"0.5 eV": 26, "0.75 eV": 29, "1 eV": 26, "1.25 eV": 37, "1.5 eV": 43, "2 eV": 50, "3 eV": 26, "5 eV": 5.5}, "colour_CIELAB": {"L*": 85, "a*": -1, "b*": -2, "C*": 2}, "sunlight_absorbed_by_an_opaque_piece_percent": 36, "daylight_through_a_10_nm_film_percent": 7, "width_of_hyperbolic_range_eV": 0.0, "absorption_of_a_small_sphere_in_water_um2_per_um3": {"400 to 700 nm": 6.9, "700 to 1350 nm": 2.3}, "mean_interband_ε2_from_800_to_2500_nm": 32}, "ground_state": {"method": "r²SCAN", "program": "dft", "energy_above_hull_meV_per_atom": 18, "magnetic_order": "ferromagnetic", "kind_of_order_is_decided_in_this_method": false}, "notes_on_the_results": {"notes": ["The free electrons' plasma energy is 4.13 eV (4.3 across c and 3.8 along c). The plasmon is given for light polarised across c, where the crystal conducts best. That polarisation's ε₁ first rises through zero at 0.60 eV, but with an ε₂ of 45 that is too damped to count as a plasmon. That polarisation has no plasmon up to 24 eV.", "Up to 8 eV, the mean ε₂ of the transitions between bands has local peaks of 50 at 1.9 eV and 4.7 at 6.8 eV. For light polarised across c, the ε₂ of the transitions between bands is already over 1 at 0.3 eV, the lowest energy that is looked at, so no onset is given.", "The absorption of a small sphere of it in water has no strong, clear peak between 0.5 and 5 eV, but rises to 81 μm² per μm³ by 5 eV. The sphere's plasmon needs ε₁ near −3.5 and a small ε₂.", "From 2.11 eV to 2.30 eV, ε₁ is negative for one polarisation and positive for another. But to count as hyperbolic it has to be larger in size than ε₂ in both, and no such range is 0.05 eV wide. Within that stretch it comes nearest at 2.24 eV, where ε is −1.6 + 40i across c and 4.6 + 59i along c.", "The remaining notes are on the crystal's structure and ground state.", "The magnetic order is undecided, since the lowest states are too close to rank with confidence. DFT often gives a metal weak moments that the real one lacks, so this one's may not be real."]}, "run_times": {"this_property": ["r²SCAN single point with independent-particle optics (4 atoms, 3,528 k-points, 1,764-point k-mesh for the optics, 67 bands, k·p interpolation between the k-points, spin-polarised): 84 s on 4 vCPUs (AMD EPYC)."]}}